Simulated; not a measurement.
{"formula": "Ba2CaCuGa2F14", "space_group": "C2/c", "property": "magnetic ground state among collinear orders", "method": {"name": "r²SCAN+U (U = 3 eV on Cu)", "program": "dft", "known_error": "It can choose the wrong order, or give one to a crystal that really has none, and on three antiferromagnets of divalent Cu in our tests, r²SCAN with a U made the strongest coupling 1.3 to 1.9 times the measured one. Its competing phases and elements may have used any of our builds. Put on one zero, their energies agreed within 0.13 meV per atom in nine of ten, but about one magnetic run in fifty ended in another state."}, "notes": ["The moments are spins alone, and a site's is that within a sphere whose radius is about 0.4 of its atom's shortest bond.", "A label such as F2 counts that element's sites, in the structure's order.", "This is the lowest state found from 11 collinear starts.", "In our tests on five chlorides and bromides, the gap in r²SCAN with a U was up to 1.5 eV too narrow. We have tested no fluoride, whose gap may be several eV too narrow."], "caution": "Some of these results are doubtful; see the notes after them.", "values": {"magnetic_order": "ferromagnetic", "kind_of_order_is_decided_in_this_method": false, "net_moment_μB_per_formula_unit": 1.0, "magnetisation_T": 0.043, "site_moments_μB": {"Cu": 0.81, "F2": 0.05, "F3": 0.03}}, "structure": {"cell": {"a": 13.742, "b": 5.324, "c": 14.681, "beta": 91.78}, "sites": [["Ba", "8f", 0.1911, 0.4388, 0.12], ["Ca", "4e", 0, 0.9218, 0.25], ["Cu", "4a", 0, 0, 0], ["Ga", "8f", 0.1198, 0.4795, 0.376], ["F", "8f", 0.0078, 0.4323, 0.6555], ["F", "8f", 0.0554, 0.0606, 0.116], ["F", "8f", 0.0844, 0.2979, 0.4813], ["F", "8f", 0.1229, 0.2058, 0.2952], ["F", "8f", 0.1316, 0.2286, 0.9526], ["F", "8f", 0.1586, 0.3025, 0.7779], ["F", "8f", 0.2495, 0.0768, 0.5916]], "relaxed_in": "r²SCAN+U (U = 3 eV on Cu)", "starting_structure": "a calculated one from the Materials Project"}, "ground_state": {"method": "r²SCAN+U", "program": "dft", "energy_above_hull_meV_per_atom": 0}, "notes_on_the_results": {"notes": ["The lowest orders that were compared lie within 1 meV per magnetic atom of each other, so in this method the crystal would order only below about 10 K, if at all, unless other pairs of spins couple more strongly.", "The magnetic order is undecided, since the lowest states are too close to rank with confidence. One of them has opposed spins and no net moment, and the values are for another.", "The electrons with a U may settle in several states, and this is the lowest that a search found in this cell."]}}